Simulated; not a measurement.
{"formula": "Y3Mg4Cu4", "space_group": "Immm", "property": "relaxed structure and formation energy", "method": {"name": "r²SCAN", "program": "dft", "known_error": "On alloys and other crystals with few anions or none in our tests, it missed measured formation enthalpies by 0.05 eV per atom and volumes by 1.5% on average. Its competing phases and elements may have used any of our builds. Put on one zero, their energies agreed within 0.13 meV per atom in nine of ten, but about one magnetic run in fifty ended in another state."}, "notes": ["A learned potential took the relaxation's first steps, and DFT finished it. No distortion of lower symmetry was looked for, except any that an order of spins or orbitals brings, so the crystal may be unstable against one.", "The hull is built from a list of measured and predicted phases of these elements, in the same method. Most of those were relaxed by a learned potential and then loosely by DFT, which in a few left the potential's cell as it was.", "In our tests the cohesive energies of 22 transition metals missed by 0.4 eV per atom on average, and a compound carries its elements' errors in proportion.", "The states at the Fermi level are averaged over about 0.1 eV.", "A label such as Y1 counts that element's sites, in the structure's order.", "The formation energy is relative to hcp Y (ferromagnetic in r²SCAN, unlike the real metal; the moments lower that metal by about 40 meV per Y atom), hcp Mg and fcc Cu.", "Our list of phases has no other structure of this formula, so none was compared."], "structure": {"cell": {"a": 3.771, "b": 8.02, "c": 15.034}, "sites": [["Y", "2a", 0, 0, 0], ["Y", "4j", 0.5, 0, 0.3889], ["Mg", "8l", 0, 0.3125, 0.3276], ["Cu", "4h", 0, 0.1944, 0.5], ["Cu", "4i", 0, 0, 0.2428]], "relaxed_in": "r²SCAN", "before_relaxation": {"source": "a guess, made by putting other elements into a known structure and scaling its cell", "space_group": "Immm", "cell": {"a": 4.022, "b": 7.87, "c": 14.722}, "sites": [["Y", "2a", 0, 0, 0], ["Y", "4j", 0.5, 0, 0.3845], ["Mg", "8l", 0, 0.3088, 0.3244], ["Cu", "4h", 0, 0.2065, 0.5], ["Cu", "4i", 0, 0, 0.2303]]}}, "values": {"formation_energy_eV_per_atom": -0.138, "energy_above_hull_meV_per_atom": 57, "cohesive_energy_eV_per_atom": 3.3, "band_gap_eV": 0.0, "states_at_fermi_level_per_eV_per_atom": 0.72, "unenhanced_sommerfeld_coefficient_mJ_per_K2_per_mol_of_atoms": 1.69, "density_g_per_cm3": 4.52, "volume_Å3_per_atom": 20.67, "magnetic_order": "none", "dimensions_of_bonding": 3, "is_polar": false, "nearest_neighbours_Å": {"Mg–Cu": 2.63, "Y–Cu": 2.89}, "neighbours": {"Y1": "6 Cu (4 at 3.09 and 2 at 3.65 Å), 8 Mg at 3.54 Å and 2 Y at 3.77 Å", "Y2": "6 Cu (2 at 2.89 and 4 at 2.96 Å), 4 Mg at 3.27 Å and 1 Y at 3.34 Å", "Mg": "4 Cu (2 at 2.63, 1 at 2.76 and 1 at 2.81 Å), 3 Mg (1 at 3.01 and 2 at 3.16 Å) and 5 Y (2 at 3.27, 2 at 3.54 and 1 at 3.59 Å)", "Cu1": "2 Mg at 2.76 Å, 6 Y (4 at 2.96 and 2 at 3.09 Å) and 1 Cu at 3.12 Å", "Cu2": "6 Mg (4 at 2.63 and 2 at 2.81 Å) and 3 Y (2 at 2.89 and 1 at 3.65 Å)"}, "lowest_mixture_of_other_formulas": [{"formula": "Y5Mg13Cu5", "space_group": "Cmcm", "share_of_atoms": 0.465, "formation_energy_eV_per_atom": -0.157, "structure_is_from": "the Materials Project"}, {"formula": "Y2MgCu2", "space_group": "P4/mbm", "share_of_atoms": 0.353, "formation_energy_eV_per_atom": -0.232, "structure_is_from": "the Materials Project"}, {"formula": "YMgCu4", "space_group": "F-43m", "share_of_atoms": 0.182, "formation_energy_eV_per_atom": -0.224, "structure_is_from": "the Materials Project"}], "energy_above_that_mixture_meV_per_atom": 57}, "notes_on_the_results": {"notes": ["No lower state came from starting with parallel or opposed spins."]}, "run_times": {"relaxation_and_ground_state": ["The learned potential PET-MAD, first guess at the structure, which DFT may not use (11 atoms): 14 s on 4 vCPUs (AMD EPYC).", "r²SCAN single point, 9 runs (11 atoms): from 13 s (192 k-points, light settings) to 28 s (160 k-points, spin-polarised, light settings) on 4 vCPUs (AMD EPYC), summing to 3.2 min.", "r²SCAN single point, 3 runs (22 atoms, spin-polarised, light settings): from 19 s (80 k-points) to 25 s (96 k-points) on 16 vCPUs (AMD EPYC), summing to 66 s.", "r²SCAN relaxation (11 atoms, 192 k-points, 5 steps): 12 s on 16 vCPUs (AMD EPYC).", "r²SCAN single point with band energies (11 atoms, 225 k-points, bands at 205 k-points): 16 s on 16 vCPUs (AMD EPYC).", "Together these used 39 vCPU-minutes."]}}